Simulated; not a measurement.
{"formula": "AgCuHgSiSe4", "space_group": "I-4", "property": "point defect", "of": {"defect": "Sr on Ag's site"}, "method": {"name": "r²SCAN supercell at one k-point, searched from several starting structures in PBEsol, corrected for its size, and set against HSE06's band edges", "program": "VASP 6.6.1, with our DFT code for the band edges and the permittivity, and pydefect 0.10.1 for the correction", "known_error": "Twenty donors' levels were 0.15 eV from measured ones on average, but the seven deeper than 0.1 eV were 0.4 off and the worst 1.4; formation energies were 0.5 eV off for Schottky and Frenkel pairs, nearly all in halides, and a like calculation of neutral oxygen vacancies was 0.8 eV off."}, "notes": ["The remaining notes are on the crystal's structure and ground state.", "r²SCAN puts Cu's and Ag's filled d levels too high, so such a compound's gap is typically 0.6 to 1.1 eV too narrow, and can close."], "caution": "Some of these results are doubtful; see the notes after them.", "structure": {"cell": {"a": 5.864, "c": 11.209}, "sites": [["Ag", "2a", 0, 0, 0], ["Cu", "2b", 0, 0, 0.5], ["Hg", "2c", 0, 0.5, 0.25], ["Si", "2d", 0, 0.5, 0.75], ["Se", "8g", 0.2034, 0.2641, 0.6251]], "relaxed_in": "r²SCAN", "starting_structure": "a calculated one from the Open Quantum Materials Database"}, "values": {"host_band_gap_eV": 0.85, "stable_charges": [1, 0], "further_charges_may_be_stable": true, "transition_levels": [{"charges": "+1/0", "above_valence_band_eV": 0.84, "below_conduction_band_eV": 0.01, "kind": "shallow donor"}], "formation_energy_with_fermi_level_at_valence_band_top_eV": {"+1": 0.82, "0": 1.67}, "formation_energy_with_fermi_level_in_mid_gap_eV": 1.25, "growth_for_these_energies": {"favours_the_defect": "most", "chemical_potentials_from_elements_at_0_K_eV": {"Sr": -4.42, "Ag": 0.0}, "in_equilibrium_with": ["the phases into which the crystal would decompose, in its place", "elemental Hg", "solid SiSe₂ from the Materials Project", "solid Ag₈SiSe₆ from Alexandria", "solid Cu₂HgSiSe₄ from the Materials Project", "solid SrHgSiSe₄ (structure by analogy)"]}}, "ground_state": {"method": "r²SCAN", "program": "our DFT code", "energy_above_hull_meV_per_atom": 8, "magnetic_order": "none"}, "notes_on_the_results": {"notes": ["Charges from +1 to −1 were calculated, in a supercell of 48 atoms whose images lie 10.8 Å apart. There, at one mean-value k-point, away from Γ, VASP relaxed seven defect structures with PBEsol, and then, with r²SCAN, the best at each charge that the defect held. A relaxation stops, often at its first step in the second functional, once it is predicted to gain under 4 meV more in the first or 8 meV in the second, and that gain is counted. One that runs out of steps may have up to 50 meV left. The size correction (after Kumagai and Oba) uses a static permittivity of 11.9 to 18.4 by axis, from our DFT code's perturbation theory with r²SCAN. That functional gives this crystal a direct gap of only 0.17 eV, so the permittivity is a rough one, from a coarse k-mesh that avoids the points of high symmetry.", "Aligned by the mean electrostatic potential, HSE06's valence-band top lies 0.51 eV below r²SCAN's, and its conduction-band bottom 0.17 eV above r²SCAN's, whose gap is 0.17 eV with the supercell's settings. These values leave out spin–orbit coupling, which narrows the ground state's gap by 0.04 eV. Unless it is said below, a deep level stays put while those edges move, so its depth changes by that edge's shift.", "The level (+1/0) is shallow: no deeper state of its electron was found by a search that began in PBEsol, and a hydrogen-like model with a calculated band mass of 0.095 free-electron masses binds it by under 0.01 eV.", "At a charge of +1, it has 4 Se at 2.93 Å, where Ag had 4 Se at 2.63 Å.", "These energies put the crystal 8 meV per atom above its competing phases of other formulas, which is within the functional's error, so it is taken as level with them, which narrows the chemical potentials' range or fixes them.", "At a charge of −1 the extra electrons spread widely from each of the search's usual starting structures that settled in PBEsol, whose conduction band lies too low. So three distorted starting structures were relaxed again at a k-point where that band lies 0.61 eV higher. None gave a settled structure with those electrons localised in the gap. A DX centre isn't ruled out.", "With so narrow a gap in r²SCAN the bands are far from parabolic, so the band mass is rough, and so is a shallow level's depth. Only the nearest neighbours are listed, so longer bonds may be left out."]}, "run_times": {"this_property": ["Our DFT code, r²SCAN single point (8 atoms, 4×4×4 k-mesh): 10 s on 4 vCPUs (AMD EPYC).", "Our DFT code, HSE06 single point with band energies, 2 runs (8 atoms, 75 k-points): 58 s (bands at 2 k-points) and 87 s (bands at 3 k-points) on 16 vCPUs (AMD EPYC).", "Our DFT code, HSE06 single point (8 atoms, 75 k-points): 43 s on 16 vCPUs (AMD EPYC).", "Our DFT code, r²SCAN single point with band energies (8 atoms, 5×5×5 k-mesh, bands at 4 k-points): 13 s on 4 vCPUs (AMD EPYC).", "Our DFT code, r²SCAN DFPT permittivity and Born charges with their ground state (8 atoms, 4×4×4 k-mesh): 3.9 min on 16 vCPUs (AMD EPYC).", "Our DFT code, r²SCAN DFPT Γ-point phonons with their ground state (8 atoms, 4×4×4 k-mesh): 9.1 min on 16 vCPUs (AMD EPYC).", "pydefect, finite-size charge corrections, 6 runs: 2 to 3 s each on 4 vCPUs, summing to 14 s.", "Its runs, timed or not, include those on the perfect crystal, and any on an element, but not those behind its hull of competing phases."]}}